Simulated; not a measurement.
{"formula": "Sc2TiZn", "space_group": "P4/mmm", "property": "magnetic moments under pressure", "method": {"name": "r²SCAN, from cells of slightly less and more volume with the shape and atoms relaxed, at 0 K", "program": "dft", "known_error": "In our tests of r²SCAN on three strongly magnetic metals, the net moment's fall with pressure was within 12% of the measured one in two of them, but three times too small in YFe₂, and in 29 crystals whose d ln m/d ln V was 1 or more, another meta-GGA found no magnetic order in half, and typically differed by a factor of two in the rest."}, "notes": ["The remaining notes are on the crystal's structure and ground state.", "r²SCAN can give a metal moments that are too large, or that the real one lacks, and can choose the wrong order."], "structure": {"cell": {"a": 3.191, "c": 7.827}, "sites": [["Sc", "2g", 0, 0, 0.2654], ["Ti", "1c", 0.5, 0.5, 0], ["Zn", "1d", 0.5, 0.5, 0.5]], "relaxed_in": "r²SCAN", "starting_structure": "a calculated one from the Alexandria database"}, "values": {"log_moment_slope_with_log_volume": 1.48, "hydrostatic_bulk_modulus_GPa": 74.3}, "ground_state": {"method": "r²SCAN", "program": "dft", "energy_above_hull_meV_per_atom": 68, "magnetic_order": "antiferromagnetic"}, "notes_on_the_results": {"notes": ["With 2% less and more volume (steps of 0.02 in ln V), and the shape and atoms relaxed, in the same magnetic order, the pressure changes by +1.54 and −1.43 GPa, which is a bulk modulus of 74.3 GPa. Each 1% of volume changes a by 0.35% and c by 0.30%.", "The integral of the spin density's size, which is 0.48 μB per atom, changes by −2.99% when squeezed and by +2.92% when stretched, so d ln m/d ln V is 1.48."]}, "run_times": {"this_property": ["r²SCAN relaxation in a fixed cell, 5 runs (8 atoms, 576 k-points, spin-polarised): from 12 s (1 step) to 29 s (3 steps) on 16 vCPUs, summing to 87 s."]}}